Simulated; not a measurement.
{"formula": "KLiHg2F8", "space_group": "P-1", "property": "magnetic ground state among collinear orders", "method": {"name": "r²SCAN", "program": "dft", "known_error": "On insulators without a U in our tests, it told rightly whether a magnet has a net moment or is an antiferromagnet in 124 of 135, missed measured ordered moments by 0.4 μB on average, and gave an order to 9 of 22 that really have none. Its competing phases and elements may have used any of our builds. Put on one zero, their energies agreed within 0.13 meV per atom in nine of ten, but about one magnetic run in fifty ended in another state."}, "notes": ["The moments are spins alone, and a site's is that within a sphere whose radius is about 0.4 of its atom's shortest bond.", "A label such as F1 counts that element's sites, in the structure's order.", "The values with spin–orbit coupling rest on a further run, with no atom moved and the spins started along c. All the others leave it out."], "caution": "Some of these results are doubtful; see the notes after them.", "structure": {"cell": {"a": 4.502, "b": 5.171, "c": 7.766, "alpha": 85.33, "beta": 90.27, "gamma": 86.25}, "sites": [["K", "1a", 0, 0, 0], ["Li", "1b", 0, 0, 0.5], ["Hg", "2i", 0.4728, 0.4927, 0.2745], ["F", "2i", 0.1161, 0.7524, 0.3057], ["F", "2i", 0.1526, 0.756, 0.7285], ["F", "2i", 0.35, 0.2505, 0.4822], ["F", "2i", 0.4425, 0.2738, 0.9435]], "relaxed_in": "r²SCAN", "starting_structure": "a calculated one from the Alexandria database"}, "values": {"magnetic_order": "antiferromagnetic", "kind_of_order_is_decided_in_this_method": true, "net_moment_μB_per_formula_unit": 0.0, "site_moments_μB": {"Hg": [0.32, -0.32], "F1": [0.17, -0.17], "F2": [0.16, -0.16], "F3": [0.16, -0.16], "F4": [0.16, -0.16]}, "with_spin_orbit": {"sizes_of_spin_moments_μB": {"Hg": 0.32, "F": 0.16}}, "without_it_on_the_same_k_points": {"sizes_of_spin_moments_μB": {"Hg": 0.32, "F": 0.16}}, "list_of_orders": [{"order": "the ground state's order (spins opposed in all of the Hg–Hg pairs at 3.52 Å, none at 4.27 Å, none at 4.50 Å and all at 5.17 Å)", "energy_meV_per_magnetic_atom": -12.4}, {"order": "spins opposed in none of the Hg–Hg pairs at 3.52 Å, none at 4.27 Å, all at 4.50 Å and none at 5.17 Å", "energy_meV_per_magnetic_atom": -11.8}, {"order": "spins opposed in all of the Hg–Hg pairs at 3.52 Å, all at 4.27 Å, none at 4.50 Å and all at 5.17 Å", "energy_meV_per_magnetic_atom": -11.4}, {"order": "spins opposed in none of the Hg–Hg pairs at 3.52 Å, all at 4.27 Å, all at 4.50 Å and none at 5.17 Å", "energy_meV_per_magnetic_atom": -11.1}, {"order": "parallel spins", "energy_meV_per_magnetic_atom": 0}]}, "ground_state": {"method": "r²SCAN", "program": "dft", "energy_above_hull_meV_per_atom": 44}, "notes_on_the_results": {"notes": ["By their coarse meshes of k-points, the list's energies can be several meV off.", "Spins are opposed in all of the Hg–Hg pairs at 3.52 Å and in none at 4.27 Å. The spins form (011) layers 2.1 to 2.4 Å apart, two up and two down.", "This is the lowest state found from 17 collinear starts. The list's distances and energies, per Hg, are from rougher runs with fewer k-points, on the structure relaxed from parallel spins. With the full k-points, and relaxed only where that promised a gain, this state lies 12.4 meV per Hg below parallel spins. Relaxing this order promised next to no gain, so its structure is the one to which the parallel start relaxed. The list leaves out further states, from −7.9 up.", "At its size, the gap in r²SCAN is typically 20 to 40% too narrow, by our tests, and can be under half the real one."]}}